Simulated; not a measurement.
{"formula": "CuCoS2", "space_group": "R-3m", "property": "relaxed structure and formation energy", "method": {"name": "r²SCAN", "program": "dft", "known_error": "On compounds other than oxides and halides in our tests, it missed measured formation enthalpies by 0.06 eV per atom and volumes by 1.6% on average. Its competing phases and elements may have used any of our builds. Put on one zero, their energies agreed within 0.13 meV per atom in nine of ten, but about one magnetic run in fifty ended in another state."}, "notes": ["A learned potential took the relaxation's first steps, and DFT finished it. No distortion of lower symmetry was looked for, except any that an order of spins or orbitals brings, so the crystal may be unstable against one.", "The hull is built from a list of measured and predicted phases of these elements, in the same method. Most of those were relaxed by a learned potential and then loosely by DFT, which in a few left the potential's cell as it was.", "In our tests the cohesive energies of 22 transition metals missed by 0.4 eV per atom on average, and a compound carries its elements' errors in proportion.", "Our list of phases has no other structure of this formula, so none was compared.", "r²SCAN puts Cu's and Ag's filled d levels too high, so such a compound's gap is typically 0.6 to 1.1 eV too narrow, and can close."], "caution": "Some of these results are doubtful; see the notes after them.", "structure": {"cell": {"a": 3.357, "c": 19.747}, "sites": [["Cu", "3a", 0, 0, 0], ["Co", "3b", 0, 0, 0.5], ["S", "6c", 0, 0, 0.1083]], "relaxed_in": "r²SCAN", "before_relaxation": {"source": "a calculated one from the Alexandria database", "space_group": "R-3m", "cell": {"a": 3.378, "c": 19.768}, "sites": [["Cu", "3a", 0, 0, 0], ["Co", "3b", 0, 0, 0.5], ["S", "6c", 0, 0, 0.1093]]}}, "values": {"formation_energy_eV_per_atom": -0.391, "energy_above_hull_meV_per_atom": 60, "cohesive_energy_eV_per_atom": 4.02, "band_gap_eV": 0.56, "gap_is_direct": false, "least_direct_gap_eV": 1.28, "density_g_per_cm3": 4.82, "volume_Å3_per_atom": 16.06, "magnetic_order": "none", "dimensions_of_bonding": 3, "is_polar": false, "nearest_neighbours_Å": {"Cu–S": 2.14, "Co–S": 2.25}, "neighbours": {"Cu": "2 S at 2.14 Å (180° apart)", "Co": "6 S at 2.25 Å [CoS₆ octahedron, angles 84 to 96°]", "S": "1 Cu at 2.14 Å and 3 Co at 2.25 Å"}, "shortest_distances_of_other_pairs_Å": {"Cu–Cu": 3.36, "Co–Co": 3.36, "Cu–Co": 3.82}, "lowest_mixture_of_other_formulas": [{"formula": "CuCo2S4", "space_group": "Fd-3m", "share_of_atoms": 0.875, "formation_energy_eV_per_atom": -0.516, "structure_is_from": "the Materials Project"}, {"formula": "Cu", "share_of_atoms": 0.125}], "energy_above_that_mixture_meV_per_atom": 60}, "notes_on_the_results": {"notes": ["With a gap as narrow as this crystal's, r²SCAN can put the wrong valley lowest, as it does in Ge.", "Through its 6 S, Co shares edges with 6 Co. That count leaves out Cu.", "The formation energy is relative to fcc Cu, ferromagnetic fcc Co (lower in r²SCAN than its usual form) and orthorhombic S₈.", "No lower state came from starting with parallel or opposed spins.", "The band gap is indirect, from the zone-boundary point k = (0, 0, 1.5) to a point near k = (0, 0.3, 0.89). The least direct gap lies at a point near k = (0.03, 0.26, 0.94). Here k is in the reciprocal axes of the conventional cell."]}, "run_times": {"relaxation_and_ground_state": ["The learned potential PET-OMat, first guess at the structure, which DFT may not use (4 atoms): 11 s on 4 vCPUs (AMD EPYC).", "r²SCAN single point, 9 runs: from 4 s (4 atoms, 256 k-points, light settings) to 21 s (8 atoms, 200 k-points, spin-polarised, light settings) on 4 vCPUs (AMD EPYC), summing to 84 s.", "r²SCAN relaxation (4 atoms, 338 k-points, 5 steps): 9 s on 4 vCPUs (AMD EPYC).", "r²SCAN single point with band energies, 3 runs (4 atoms, 432 k-points): from 6 s (bands at 35 k-points) to 7 s (bands at 214 k-points) on 4 vCPUs (AMD EPYC), summing to 19 s.", "Together these used 8.2 vCPU-minutes."]}}